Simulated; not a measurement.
{"formula": "Mg5Ga", "space_group": "P-6m2", "property": "electric field gradients and quadrupole couplings", "method": {"name": "r²SCAN", "program": "dft", "known_error": "In our tests on 74 crystals, 83 quadrupole couplings of various elements lay typically 10% from the measured ones, and within 25% four times in five, though small ones can be far off."}, "notes": ["The gradients are for atoms at rest. Vzz is the tensor's principal value of largest size. A coupling is the size of eQVzz/h, for the isotope's tabulated quadrupole moment Q (Stone, IAEA, INDC(NDS)-0833, 2021). A site's number counts its element's sites in the structure's order."], "values": {"sites": {"Mg1": {"Vzz_1e21_V_per_m2": null}, "Mg2": {"Vzz_1e21_V_per_m2": -0.26, "asymmetry": 0.0, "isotope": "25Mg", "quadrupole_coupling_size_MHz": 1.26, "highest_NQR_line_MHz": 0.377}, "Mg3": {"Vzz_1e21_V_per_m2": null}, "Ga": {"Vzz_1e21_V_per_m2": -7.21, "asymmetry": 0.0, "Vzz_axis": "along c", "isotope": "69Ga", "quadrupole_coupling_size_MHz": 29.8, "highest_NQR_line_MHz": 14.9}}}, "structure": {"cell": {"a": 3.187, "c": 14.663}, "sites": [["Mg", "1a", 0, 0, 0], ["Mg", "2g", 0, 0, 0.3496], ["Mg", "2h", "1/3", "2/3", 0.1749], ["Ga", "1d", "1/3", "2/3", 0.5]], "relaxed_in": "r²SCAN", "starting_structure": "a calculated one from the Alexandria database"}, "ground_state": {"method": "r²SCAN", "program": "dft", "energy_above_hull_meV_per_atom": 64, "magnetic_order": "none"}, "notes_on_the_results": {"notes": ["In 10²¹ V/m², Vzz comes out as −0.01 (asymmetry 0.00) at Mg1 and −0.05 (asymmetry 0.00) at Mg3. That isn't given as a value, since it changes much with the k-points.", "By Löwdin's projections, Ga's p orbital along the axis of Vzz holds 1.28 electrons, and the two across it 0.75 each on average. These counts move charge from anions to cations, so they compare only between sites with like neighbours, and to about 0.03 electron. In our tests such counts followed large changes of a gradient, but not always those of about 10%.", "At Mg2, a coarser mesh of k-points may change the gradient by up to a quarter, or by 0.04 × 10²¹ V/m² where it is small.", "The remaining notes are on the crystal's structure and ground state.", "Another structure of this formula, one from the Materials Project in space group Cm, lies 13 meV per atom below the crystal."]}, "run_times": {"this_property": ["r²SCAN single point with electric field gradients (6 atoms, 4,056 k-points): 16 s on 16 vCPUs (Intel Xeon).", "r²SCAN single point with electric field gradients (6 atoms, 2,000 k-points): 32 s on 4 vCPUs (Intel Xeon).", "r²SCAN single point (6 atoms, 1,024 k-points): 23 s on 4 vCPUs (Intel Xeon).", "Together these used 7.9 vCPU-minutes."]}}